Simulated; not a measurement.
{"formula": "K2SO3", "space_group": "P-3m1", "property": "Seebeck coefficient against doping and temperature", "of": {"carriers": "electrons"}, "method": {"name": "Boltzmann equation at a constant relaxation time, on r²SCAN's bands with spin–orbit coupling", "program": "The DFT code and BoltzTraP2 26.3.1", "known_error": "In our only tests with gaps over 1 eV in r²SCAN, on three oxides and TiCoSb, whose gaps reach 2.2 eV, it fell short of all 14 measured coefficients, typically by a third."}, "notes": ["BoltzTraP2 interpolated the bands from 82 k-points that symmetry leaves distinct, and misses further points near the edges by about 1 meV.", "Each mass is that of one parabolic band with as many electrons and the same conductivity or Seebeck coefficient.", "The values without an axis are for grains of all orientations side by side.", "While one sign of carrier conducts, the coefficient depends on how the relaxation time changes with energy, and not on its length. The second set of values has scattering in proportion to the density of states, which in doped crystals missed measurements by more, nearly always falling short, and sometimes had the wrong sign.", "Doping only moves the Fermi level in the static crystal's bands, which is crude at 10²¹ per cm³. Phonon drag and polarons are left out, and whether the crystal can be so doped or so heated isn't calculated.", "The remaining notes are on the crystal's structure and ground state.", "The gap in r²SCAN is typically 20 to 30% too narrow, by our tests."], "caution": "Some of these results are doubtful; see the notes after them.", "structure": {"cell": {"a": 5.945, "c": 6.953}, "sites": [["K", "1a", 0, 0, 0], ["K", "1b", 0, 0, 0.5], ["K", "2d", "1/3", "2/3", 0.1724], ["S", "2d", "1/3", "2/3", 0.6795], ["O", "6i", 0.1973, 0.8027, 0.7682]], "relaxed_in": "r²SCAN", "starting_structure": "a calculated one from the Materials Project"}, "values": {"net_doping_per_cm3": [1e+18, 1e+19, 1e+20, 1e+21], "seebeck_coefficient_microvolt_per_K": {"300 K": [-655, -458, -267, -118], "600 K": [-753, -555, -358, -170], "900 K": [-790, -592, -394, -197]}, "seebeck_coefficient_with_scattering_by_density_of_states_microvolt_per_K": {"300 K": [-576, -379, -189, -51], "600 K": [-684, -485, -290, -116], "900 K": [-743, -544, -347, -161]}, "seebeck_coefficient_by_axis_microvolt_per_K": {"a": {"300 K": [-651, -453, -262, -111], "600 K": [-749, -551, -354, -167], "900 K": [-790, -592, -394, -199]}, "c": {"300 K": [-664, -466, -276, -129], "600 K": [-761, -562, -365, -174], "900 K": [-790, -592, -394, -194]}}, "conductivity_over_relaxation_time_1e18_per_ohm_m_s": {"300 K": [0.012, 0.12, 1.2, 10], "600 K": [0.0093, 0.093, 0.92, 8.2], "900 K": [0.0074, 0.073, 0.73, 6.7]}, "conductivity_over_relaxation_time_by_axis_1e18_per_ohm_m_s": {"a": {"300 K": [0.012, 0.12, 1.2, 9.3], "600 K": [0.0088, 0.087, 0.86, 7.6], "900 K": [0.0068, 0.068, 0.68, 6.2]}, "c": {"300 K": [0.013, 0.13, 1.2, 11], "600 K": [0.01, 0.1, 1.0, 9.6], "900 K": [0.0084, 0.084, 0.83, 7.7]}}, "fermi_level_above_the_conduction_band_bottom_eV": {"300 K": [-0.13, -0.07, -0.01, 0.08], "600 K": [-0.33, -0.21, -0.09, 0.05], "900 K": [-0.55, -0.37, -0.19, 0.0]}, "conductivity_mass_in_electron_masses": {"300 K": [2.3, 2.3, 2.4, 2.8], "600 K": [3.0, 3.0, 3.1, 3.4], "900 K": [3.8, 3.8, 3.9, 4.2]}, "seebeck_mass_in_electron_masses": {"300 K": [3.5, 3.5, 3.6, 4.4], "600 K": [3.7, 3.7, 3.8, 3.7], "900 K": [3.3, 3.3, 3.3, 3.1]}, "highest_power_factor_over_relaxation_time_1e10_W_per_m_K2_s": {"300 K": 14, "600 K": 24, "900 K": 26}, "doping_at_that_power_factor_per_cm3": {"300 K": 1e+21, "600 K": 9e+20, "900 K": 1e+21}, "seebeck_coefficient_at_that_power_factor_microvolt_per_K": {"300 K": -118, "600 K": -176, "900 K": -197}, "gap_of_these_bands_eV": 5.36}, "ground_state": {"method": "r²SCAN", "program": "dft", "energy_above_hull_meV_per_atom": 86, "magnetic_order": "none"}, "notes_on_the_results": {"notes": ["The bands have a gap of 5.36 eV, against a gap of 5.36 eV without spin–orbit coupling.", "Within 0.3 eV of their bottom, the conduction bands have minima at K (2 valleys) and at A (one valley, 0.23 eV higher). Valleys with a barrier of under 15 meV between them count as one.", "The highest power factor is sought among the dopings of 10¹⁷ to 10²¹ per cm³ that give the coefficient the carriers' own sign, and leave the Fermi level within 0.5 eV of the gap. At 300 and 900 K it is still rising at one of those limits."]}, "run_times": {"this_property": ["r²SCAN+SOC single point with band energies, 2 runs (12 atoms, 4×4×4 k-mesh): 8 s (bands at 31 k-points) and 26 s (bands at 91 k-points) on 16 vCPUs (Intel Xeon).", "BoltzTraP2, band interpolation and Boltzmann transport (12 atoms, 8 bands, 82 irreducible k-points): 4 s on 4 vCPUs (Intel Xeon).", "BoltzTraP2, band interpolation and search for valleys (12 atoms, 8 bands, 82 irreducible k-points): 2 s on 4 vCPUs (Intel Xeon).", "Together these used 9.5 vCPU-minutes."]}}